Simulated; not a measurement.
{"formula": "Y2VNi9", "space_group": "P4/mmm", "property": "relaxed structure and formation energy", "method": {"name": "r²SCAN", "program": "dft", "known_error": "On alloys and other crystals with few anions or none in our tests, it missed measured formation enthalpies by 0.05 eV per atom and volumes by 1.5% on average. Its competing phases and elements may have used any of our builds. Put on one zero, their energies agreed within 0.13 meV per atom in nine of ten, but about one magnetic run in fifty ended in another state."}, "notes": ["A learned potential took the relaxation's first steps, and DFT finished it. No distortion of lower symmetry was looked for, except any that an order of spins or orbitals brings, so the crystal may be unstable against one.", "The hull is built from a list of measured and predicted phases of these elements, in the same method. Most of those were relaxed by a learned potential and then loosely by DFT, which in a few left the potential's cell as it was.", "In our tests the cohesive energies of 22 transition metals missed by 0.4 eV per atom on average, and a compound carries its elements' errors in proportion.", "The states at the Fermi level are averaged over about 0.1 eV.", "A label such as Ni1 counts that element's sites, in the structure's order.", "Our list of phases has no other structure of this formula, so none was compared."], "structure": {"cell": {"a": 3.726, "c": 11.131}, "sites": [["Y", "2g", 0, 0, 0.3261], ["V", "1a", 0, 0, 0], ["Ni", "1c", 0.5, 0.5, 0], ["Ni", "2e", 0, 0.5, 0.5], ["Ni", "2h", 0.5, 0.5, 0.3194], ["Ni", "4i", 0, 0.5, 0.1418]], "relaxed_in": "r²SCAN", "before_relaxation": {"source": "a guess, made by putting other elements into a known structure and scaling its cell", "space_group": "P4/mmm", "cell": {"a": 3.742, "c": 11.225}, "sites": [["Y", "2g", 0, 0, 0.3318], ["V", "1a", 0, 0, 0], ["Ni", "1c", 0.5, 0.5, 0], ["Ni", "2e", 0, 0.5, 0.5], ["Ni", "2h", 0.5, 0.5, 0.3261], ["Ni", "4i", 0, 0.5, 0.1527]]}}, "values": {"formation_energy_eV_per_atom": -0.171, "energy_above_hull_meV_per_atom": 136, "cohesive_energy_eV_per_atom": 4.74, "band_gap_eV": 0.0, "states_at_fermi_level_per_eV_per_atom": 0.32, "unenhanced_sommerfeld_coefficient_mJ_per_K2_per_mol_of_atoms": 0.76, "density_g_per_cm3": 8.13, "volume_Å3_per_atom": 12.88, "magnetic_order": "none", "dimensions_of_bonding": 3, "is_polar": false, "nearest_neighbours_Å": {"Ni–Ni": 2.44, "V–Ni": 2.44, "Y–Ni": 2.64}, "neighbours": {"Y": "12 Ni (4 at 2.64, 4 at 2.69 and 4 at 2.77 Å) [cuboctahedron]", "V": "12 Ni (8 at 2.44 and 4 at 2.64 Å) [cuboctahedron]", "Ni1": "8 Ni at 2.44 Å and 4 V at 2.64 Å [cuboctahedron]", "Ni2": "8 Ni (4 at 2.64 and 4 at 2.74 Å) and 4 Y at 2.69 Å [cuboctahedron]", "Ni3": "4 Y at 2.64 Å and 8 Ni (4 at 2.72 and 4 at 2.74 Å) [cuboctahedron]", "Ni4": "2 V at 2.44 Å, 8 Ni (2 at 2.44, 4 at 2.64 and 2 at 2.72 Å) and 2 Y at 2.77 Å"}, "shortest_distances_of_other_pairs_Å": {"Y–V": 3.63, "Y–Y": 3.73, "V–V": 3.73}, "lowest_mixture_of_other_formulas": [{"formula": "Y2Ni7", "space_group": "R-3m", "share_of_atoms": 0.75, "formation_energy_eV_per_atom": -0.335, "structure_is_from": "the Materials Project"}, {"formula": "VNi2", "space_group": "Immm", "share_of_atoms": 0.25, "formation_energy_eV_per_atom": -0.226, "structure_is_from": "the Materials Project"}], "energy_above_that_mixture_meV_per_atom": 136}, "notes_on_the_results": {"notes": ["The formation energy is relative to hcp Y (ferromagnetic in r²SCAN, unlike the real metal; the moments lower that metal by about 40 meV per Y atom), bcc V and ferromagnetic fcc Ni.", "No lower state came from starting with parallel or opposed spins. The first, coarse run had moments, which died in the relaxation."]}, "run_times": {"relaxation_and_ground_state": ["The learned potential PET-OMat, first guess at the structure, which DFT may not use (12 atoms): 12 s on 4 vCPUs (AMD EPYC).", "r²SCAN single point, 8 runs (12 atoms): from 10 s (196 k-points, light settings) to 26 s (588 k-points) on 4 vCPUs (Intel Xeon), summing to 2.5 min.", "r²SCAN single point, 4 runs (24 atoms, spin-polarised, light settings): from 21 s (98 k-points) to 40 s (128 k-points) on 16 vCPUs (Intel Xeon), summing to 1.9 min.", "r²SCAN relaxation, 2 runs (12 atoms, 256 k-points, spin-polarised): 19 s (6 steps) and 33 s (5 steps) on 16 vCPUs (Intel Xeon).", "r²SCAN single point with band energies (12 atoms, 288 k-points, bands at 149 k-points): 17 s on 16 vCPUs (Intel Xeon).", "Together these used 59 vCPU-minutes."]}}